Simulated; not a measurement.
{"formula": "GaAl7N8", "space_group": "Cm", "property": "point defect", "of": {"defect": "Ga on Al's site", "site": ["Al", "2a", 0.0854, 0, 0.6667]}, "method": {"name": "HSE06 supercell at one k-point, with the atoms relaxed from where r²SCAN left them after a search in PBEsol, and corrected for its size, with r²SCAN's changes of energy in a larger supercell of 128 atoms", "program": "VASP 6.6.1, with our DFT code for the band gap and the permittivities, and pydefect 0.10.1 for the correction", "known_error": "This sort of defect wasn't checked systematically, but donors' levels deeper than 0.1 eV were 0.3 eV from measured ones on average, and anion vacancies' 0.5 eV; those tests had no larger supercell and no relaxation in the hybrid."}, "notes": ["An electron that might trap itself beside it wasn't sought. Only the nearest neighbours are listed, so longer bonds may be left out. An element's sites are numbered in the order in which the structure lists them.", "The remaining notes are on the crystal's structure and ground state.", "The gap in r²SCAN is typically 20 to 30% too narrow, by our tests."], "caution": "Some of these results are doubtful; see the notes after them.", "structure": {"cell": {"a": 10.018, "b": 6.231, "c": 7.364, "beta": 132.88}, "sites": [["Ga", "2a", 0, 0, 0], ["Al", "2a", 0.0854, 0, 0.6667], ["Al", "2a", 0.5012, 0, 0.0005], ["Al", "2a", 0.5827, 0, 0.666], ["Al", "4b", 0.2511, 0.2502, 0.5007], ["Al", "4b", 0.3348, 0.2494, 0.1681], ["N", "2a", 0.3109, 0, 0.0007], ["N", "2a", 0.3929, 0, 0.6667], ["N", "2a", 0.8053, 0, 1], ["N", "2a", 0.8928, 0, 0.6602], ["N", "4b", 0.0613, 0.2506, 0.5007], ["N", "4b", 0.1471, 0.2547, 0.1709]], "relaxed_in": "r²SCAN", "starting_structure": "an ordered model of a disordered alloy, made by putting other elements into a structure from the Materials Project or the Crystallography Open Database and relaxing it with the learned potential PET-OMat"}, "values": {"host_band_gap_eV": 5.23, "stable_charges": [0], "transition_levels": []}, "ground_state": {"method": "r²SCAN", "program": "our DFT code", "energy_above_hull_meV_per_atom": 3, "magnetic_order": "none"}, "notes_on_the_results": {"notes": ["Charges from +2 to −4 were calculated, in a supercell of 64 atoms whose images lie 9.6 Å apart. There, at one mean-value k-point, away from Γ, VASP relaxed 107 defect structures with PBEsol, and then, with r²SCAN, the best at each charge that the defect held. A relaxation stops, often at its first step in the second functional, once it is predicted to gain under 4 meV more in the first or 8 meV in the second, and that gain is counted. One that runs out of steps may have up to 50 meV left. The size correction (after Kumagai and Oba) uses a static permittivity of 7.9 to 9.2 by axis. Each of three sites of Al had its own search through the charges. The numbers here are for the site Al1, on which the defect costs least in r²SCAN, to within 0.1 eV, in mid-gap. Of the five sites that Al has, only three were calculated.", "VASP then relaxed the perfect cell and five of the defect's structures in HSE06, on the same lattice. The perfect cell's atoms moved by up to 0.01 Å, which gained 0.01 eV, and the defect's structures were given the same moves beforehand. The valence-band top is the perfect cell's highest level, moved by r²SCAN's step from its k-point to the true top, and the gap of 5.2 eV is HSE06's by our DFT code.", "With r²SCAN, VASP also relaxed the states that are stable or nearly so in a larger supercell, of 128 atoms whose images lie 11.8 Å apart, and corrected them likewise. That changed their energies by −0.01 eV at 0. HSE06 wasn't run in that cell, and its energies at those charges are given the same changes.", "The defect is neutral at every Fermi level, with no level found in the gap. No positive state was found to be stable in the gap. No negative state was found to be stable in the gap.", "Counting from the valence-band top, the study from r²SCAN's energies, in the same gap, has no level in the gap.", "At a charge of 0, it has 4 N at 1.94 Å, where Al had 4 N at 1.90 Å.", "The defect's own relaxation in HSE06 gained 0.01 eV at +2, 0.01 eV at 0, 0.02 eV at −2, 0.02 eV at −3 and 0.02 eV at −4.", "The levels on the other sites are only for information, and are from r²SCAN's energies in the first supercell, counted from HSE06's valence-band top. On Al5 it costs 0.01 eV more in mid-gap, and has no level in the gap. On Al4 it costs 0.03 eV more in mid-gap, and has no level in the gap.", "HSE06 often makes so wide a gap too narrow, by a few tenths of an eV or, in the widest, by over 2 eV, so levels may lie further from one edge or both than is given, and one just inside the true gap may be missed."]}, "run_times": {"this_property": ["Our DFT code, r²SCAN single point (16 atoms, 63 k-points): 11 s on 4 vCPUs (Intel Xeon Platinum 8259CL).", "Our DFT code, HSE06 single point (16 atoms, 32 k-points): 27 s on 16 vCPUs (Intel Xeon).", "Our DFT code, r²SCAN single point with band energies (16 atoms, 108 k-points, bands at 4 k-points): 22 s on 4 vCPUs (Intel Xeon Platinum 8259CL).", "Our DFT code, r²SCAN DFPT Γ-point phonons, permittivity and Born charges with their ground state (16 atoms, 63 k-points, 63-point k-mesh for the density and further k-points of its own for the field's response): 81 s on 4 vCPUs (Intel Xeon 6975P-C).", "pydefect, finite-size charge corrections, 120 runs: 1 to 4 s each on 4 vCPUs, summing to 4.0 min.", "Its runs, timed or not, include those on the perfect crystal, and the semilocal search for the defect's structures."]}}